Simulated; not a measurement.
{"formula": "Pb3O2Br2", "space_group": "Pnma", "property": "spin–orbit splittings at the band edges", "method": {"name": "r²SCAN with spin–orbit coupling", "program": "dft", "known_error": "In our tests on 11 semiconductors with no atom heavier than tellurium, r²SCAN's split-off energies were typically 5% under the measured ones (in Carrier and Wei, arXiv:cond-mat/0403409), while its gaps are usually too narrow, and its spin splittings have had only one test against measurement (Sakano et al., arXiv:1205.3005)."}, "notes": ["The bands, and so the gap, were made self-consistent with spin–orbit coupling, with no atom moved.", "The crystal has an inversion, which with time reversal keeps every level twofold, so no band's spins are split.", "Coordinates of k are in the reciprocal axes of the conventional cell.", "The remaining notes are on the crystal's structure and ground state.", "The gap in r²SCAN+rVV10 is typically 20 to 30% too narrow, by our tests.", "With spin–orbit coupling a gap in r²SCAN+rVV10 is usually too narrow, so it needn't be nearer the real one than the gap without."], "caution": "The crystal's structure or ground state is in some doubt; see the notes after the results.", "structure": {"cell": {"a": 12.229, "b": 5.876, "c": 9.787}, "sites": [["Pb", "4c", 0.0583, 0.25, 0.2118], ["Pb", "4c", 0.0776, 0.25, 0.5802], ["Pb", "4c", 0.286, 0.25, 0.8698], ["O", "8d", 0.079, 0.0042, 0.3905], ["Br", "4c", 0.3113, 0.25, 0.1966], ["Br", "4c", 0.369, 0.25, 0.5758]], "relaxed_in": "r²SCAN+rVV10", "starting_structure": "a measured one from the Crystallography Open Database"}, "values": {"r²SCAN_gap_without_the_coupling_eV": 2.65, "r²SCAN_gap_with_the_coupling_eV": 2.45, "valence_top_at": "near k = (0, 0.33, 0.33)", "conduction_bottom_at": "near k = (0, 0.04, 0.5)", "valence_spin_splitting_meV": 0, "valence_spin_splitting_coefficient_α_eV_Å": 0, "conduction_spin_splitting_meV": 0, "conduction_spin_splitting_coefficient_α_eV_Å": 0}, "ground_state": {"method": "r²SCAN+rVV10", "program": "dft", "energy_above_hull_meV_per_atom": 0, "magnetic_order": "none"}, "notes_on_the_results": {"notes": ["Without the coupling, neither edge is a threefold level that lies clear of the other bands, so no split-off energy is given.", "The remaining notes are on the crystal's structure and ground state.", "The ground state's band edges weren't searched for again with spin–orbit coupling, so its gap with that may be too wide."]}, "run_times": {"this_property": ["r²SCAN single point (28 atoms, 16 k-points): 14 s on 4 vCPUs (Intel Xeon 6975P-C).", "r²SCAN single point (28 atoms, 60 k-points): 11 s on 16 vCPUs (AMD EPYC).", "r²SCAN single point with band energies, 3 runs (28 atoms, 16 k-points): from 24 s (bands at 26 k-points) to 1.9 min (bands at 55 k-points) on 4 vCPUs, summing to 2.7 min.", "r²SCAN+SOC single point with band energies (28 atoms, 16 k-points, with a search for the band edges over many further k-points): 37 s on 16 vCPUs (AMD EPYC).", "Together these used 24 vCPU-minutes."]}}